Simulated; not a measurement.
{"formula": "C16H19FO", "space_group": "P2_1", "property": "effective masses", "method": {"name": "r²SCAN+rVV10 without spin–orbit coupling or phonons, as the bare bands' conductivity masses, averaged over each edge's carriers at 300 K", "program": "The DFT code and BoltzTraP2 26.3.1"}, "notes": ["A carrier's mass is the harmonic mean over directions.", "The distance to the next band is the least at one k-point, among the states within 0.1 eV of the edge.", "A density-of-states mass gives the effective density of states at 300 K, and can lie under the conductivity mass where a band isn't parabolic.", "Values are capped at 50 mₑ. A heavier mass is only rough, and the interpolation's noise can make it far too light.", "Coordinates of k are in the reciprocal axes of the conventional cell.", "The remaining notes are on the crystal's structure and ground state.", "In a crystal of molecules, the gap in r²SCAN+rVV10 was typically 35 to 45% narrower than by G₀W₀ in our tests."], "values": {"electron_mass_mₑ": 7.6, "electron_masses_by_direction_mₑ": {"along a": 5.0, "along b": 5.2, "normal to the ab plane": "over 50"}, "electron_density_of_states_mass_mₑ": 7.1, "effective_density_of_conduction_states_at_300_K_per_cm3": 4.8e+20, "conduction_bottom_at": "zone-boundary point k = (0, 0, 0.5)", "distance_to_the_next_conduction_band_eV": 0.06, "hole_mass_mₑ": "over 50", "hole_masses_by_direction_mₑ": {"along [10−1]": 30, "along b": "over 50", "at 8° from [101]": "over 50"}, "hole_density_of_states_mass_mₑ": 19, "effective_density_of_valence_states_at_300_K_per_cm3": 2e+21, "valence_top_at": "zone-boundary point k = (0.5, 0, −0.5)", "distance_to_the_next_valence_band_eV": 0.0}, "structure": {"cell": {"a": 8.705, "b": 7.649, "c": 9.803, "beta": 111.4}, "sites": [["C", "2a", 0.0248, 0, 0.1503], ["C", "2a", 0.0287, 0.6357, 0.7835], ["C", "2a", 0.0576, 0.3096, 0.2365], ["C", "2a", 0.0565, 0.3402, 0.8764], ["C", "2a", 0.1126, 0.7701, 0.5054], ["C", "2a", 0.166, 0.6096, 0.7418], ["C", "2a", 0.1917, 0.3146, 0.8366], ["C", "2a", 0.2213, 0.7573, 0.6683], ["C", "2a", 0.247, 0.4474, 0.7679], ["C", "2a", 0.3551, 0.7294, 0.12], ["C", "2a", 0.4018, 0.4106, 0.7343], ["C", "2a", 0.4056, 0.2334, 0.6591], ["C", "2a", 0.4033, 0.7386, 0.6897], ["C", "2a", 0.4125, 0.6758, 0.2804], ["C", "2a", 0.4357, 0.5591, 0.6444], ["C", "2a", 0.4483, 0.8942, 0.1187], ["H", "2a", -0.0175, 0.7826, 0.4891], ["H", "2a", 0.0249, 0.9116, 0.8292], ["H", "2a", 0.0153, 0.235, 0.9289], ["H", "2a", 0.101, 0.3546, 0.35], ["H", "2a", 0.1314, 0.0209, 0.12], ["H", "2a", 0.1235, 0.6535, 0.4452], ["H", "2a", 0.1637, 0.3015, 0.2029], ["H", "2a", 0.1467, 0.8834, 0.4545], ["H", "2a", 0.2081, 0.8795, 0.7212], ["H", "2a", 0.223, 0.7463, 0.0625], ["H", "2a", 0.2559, 0.1906, 0.8614], ["H", "2a", 0.3316, 0.1369, 0.6899], ["H", "2a", 0.3418, 0.7457, 0.3351], ["H", "2a", 0.3551, 0.2441, 0.5398], ["H", "2a", 0.3631, 0.5357, 0.5286], ["H", "2a", 0.3966, 0.6339, 0.057], ["H", "2a", 0.3982, 0.5361, 0.2938], ["H", "2a", 0.4352, 0.8342, 0.6213], ["H", "2a", 0.4817, 0.7612, 0.8043], ["O", "2a", 0.4153, 0.998, 0.0188], ["F", "2a", 0.3975, 0.0503, 0.3446]], "relaxed_in": "r²SCAN+rVV10", "starting_structure": "a measured one from the Crystallography Open Database"}, "ground_state": {"method": "r²SCAN+rVV10", "program": "dft", "energy_above_hull_meV_per_atom": 132, "magnetic_order": "none"}, "notes_on_the_results": {"notes": ["Electrons, whose edge lies at the zone-boundary point k = (0, 0, 0.5): 5.01 mₑ along a, 5.24 along b and 200 normal to the ab plane, with a harmonic mean of 7.58. Their density-of-states mass, with all bands and valleys, is 7.11 mₑ. At the edge's own wavevector, the next band lies 0.34 eV higher. Among the states within 0.1 eV of the edge, that vertical distance falls to about 0.06 eV.", "Holes, whose edge lies at the zone-boundary point k = (0.5, 0, −0.5): 29.8 mₑ along [10−1], 50 along b and 230 at 8° from [101], with a harmonic mean of 52. Their density-of-states mass, with all bands and valleys, is 18.8 mₑ. At the edge's own wavevector, the next band lies 0.07 eV lower. Among the states within 0.1 eV of the edge, that vertical distance falls to zero.", "The remaining notes are on the crystal's structure and ground state.", "Its volume ends 6% smaller than in the measured structure from which it began. The calculation leaves out thermal and zero-point expansion."], "on_the_method": {"known_error": "We have no test on crystals of molecules or on bands as narrow as its electrons' and holes', whose masses depend strongly on the functional, and whose real carriers often hop as small polarons."}}, "run_times": {"this_property": ["r²SCAN+rVV10 single point with band energies, 6 runs (74 atoms, 3×3×3 k-mesh): from 18 s (bands at 1 k-point) to 3.5 min (bands at 320 k-points) on 16 vCPUs, summing to 8.9 min.", "BoltzTraP2, band interpolation and Boltzmann transport (74 atoms, 6 bands, 341 irreducible k-points): 3 s on 4 vCPUs (Intel Xeon).", "Together these used 2.4 vCPU-hours."]}}